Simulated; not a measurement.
{"formula": "AcCu2GaS4", "space_group": "I222", "property": "refractive index and optical absorption", "method": {"name": "r²SCAN by independent particles, moved to HSE06's gap, without excitons, local fields, phonons or spin–orbit coupling", "program": "dft", "known_error": "In our tests on 54 crystals with direct gaps over 1.2 eV, it missed the refractive index measured below the gap by 3% on average, while Abbe numbers were about a quarter too high, and absorption near the edge was often only half the measured."}, "notes": ["The onsets share the error of HSE06's gap. In our tests on 80 compounds of Cu or Ag, HSE06 missed the measured gap by 0.35 eV on average, and was usually too narrow.", "Coordinates of k are in the reciprocal axes of the conventional cell.", "The remaining notes are on the crystal's structure and ground state.", "r²SCAN puts Cu's and Ag's filled d levels too high, so such a compound's gap is typically 0.6 to 1.1 eV too narrow, and can close."], "caution": "Some of these results are doubtful; see the notes after them.", "values": {"refractive_index_at_long_wavelengths": 2.58, "electronic_permittivity": 6.64, "refractive_index_at_589_nm": 2.78, "refractive_index_at_589_nm_by_polarisation": {"along a": 2.82, "along b": 2.79, "along c": 2.73}, "birefringence_at_long_wavelengths": 0.075, "birefringence_at_589_nm": 0.097, "abbe_number": null, "onset_of_direct_absorption_at_1_per_μm_eV": 2.49, "onset_above_band_gap_eV": 0.89, "onset_of_direct_absorption_at_10_per_μm_eV": 3.02, "direct_absorption_at_589_nm_per_μm": 0.54, "efficiency_of_an_ideal_solar_cell_0.5_μm_thick_by_direct_absorption_percent": 14.7}, "structure": {"cell": {"a": 6.336, "b": 6.911, "c": 7.666}, "sites": [["Cu", "4i", 0, 0, 0.1756], ["Ga", "2b", 0.5, 0, 0], ["Ac", "2d", 0, 0.5, 0], ["S", "8k", 0.2144, 0.316, 0.6721]], "relaxed_in": "r²SCAN", "starting_structure": "a calculated one from the Alexandria database"}, "ground_state": {"method": "r²SCAN", "program": "dft", "energy_above_hull_meV_per_atom": 53, "magnetic_order": "none"}, "notes_on_the_results": {"notes": ["Every transition is moved up by 0.74 eV, which makes the least direct gap 1.63 eV, as in HSE06. The band gap in HSE06 is 1.61 eV, and without phonons nothing is absorbed between the two.", "The transition across r²SCAN's least direct gap, at the zone-boundary point k = (0, 0, 1), is weak: its Kane energy 2|p|²/m is 0.19 eV, as a mean over polarisations (0.00 along a, 0.00 along b and 0.58 along c). The first transition at that point whose mean Kane energy is 1 eV or more lies 1.95 eV higher.", "Direct absorption that is under 1 per μm, but can still matter in a thick piece, begins at the least direct gap of 1.63 eV.", "Some polarisation reaches 1 per μm at 1.74 eV, and at 2.93 eV all of them do, a spread of 1.19 eV. By axis, it is first reached at 2.44 eV along a, 2.93 eV along b and 1.74 eV along c.", "Up to 9 eV, the mean ε₂, smoothed by 0.1 eV, has peaks of 4.8 at 3.3 eV and 11 at 6.9 eV.", "Light of 589 nm lies above the direct gap, so the index there is the real part of a complex one, which we haven't tested and which can change fast with the wavelength. The mean index rises by 0.1967 from 656 to 486 nm, for an Abbe number of 9.1, which doesn't count, since the crystal absorbs at or near those wavelengths.", "Sunlight (AM1.5G) offers 25.2 mA/cm² above the band gap of 1.61 eV, of which a film 500 nm thick on a mirror, with no reflection at its front, absorbs 12.3. With only the radiative loss of a perfect absorber with that gap, a film's efficiency would be 14.7%."]}, "run_times": {"this_property": ["HSE06 single point with band energies (8 atoms, 108 k-points, bands at 1 k-point): 16 s on 16 vCPUs (AMD EPYC).", "r²SCAN single point with independent-particle optics, 2 runs (8 atoms, 192 k-points): 38 s (1 k-point for the optics, 24 empty bands) and 9.8 min (45 empty bands, k·p interpolation between the k-points) on 4 vCPUs (Intel Xeon).", "Together these used 46 vCPU-minutes."]}}